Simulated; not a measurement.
{"formula": "ZnSb", "space_group": "Pbca", "property": "lattice thermal conductivity", "of": {"temperature_K": 600}, "method": {"name": "the phonons' Boltzmann equation with three-phonon, four-phonon and isotope scattering, and wave-like tunnelling between branches, on forces from r²SCAN", "program": "The DFT code, phono3py 4.13 and FourPhonon 1.3, with our own scripts for the force constants", "known_error": "In our tests near 300 K, some in PBEsol, crystals that were too anharmonic for this method or had imaginary modes came out at 0.3 to 4 times the measured value."}, "notes": ["Wavevectors q are in the reciprocal axes of the conventional cell.", "The values leave out spin–orbit coupling."], "caution": "Some of these results are doubtful; see the notes after them.", "values": {"conductivity_W_per_m_K": null}, "structure": {"cell": {"a": 6.218, "b": 7.732, "c": 8.136}, "sites": [["Zn", "8c", 0.0366, 0.1041, 0.1267], ["Sb", "8c", 0.1416, 0.5832, 0.8913]], "relaxed_in": "r²SCAN", "starting_structure": "a measured one from the Crystallography Open Database"}, "measured": ["The measured thermal conductivity of the lattice is 3.5 W/(m K), at 300 K (quoted by Toher et al., arXiv:1407.7789, 2014).", "Defects scatter too, so a real sample's value tends to lie below a perfect crystal's."], "ground_state": {"method": "r²SCAN", "program": "dft", "energy_above_hull_meV_per_atom": 1, "magnetic_order": "none"}, "notes_on_the_results": {"notes": ["The conductivity isn't settled, since in displacements as large as thermal motion's at 600 K the cubic forces are 31.3% of the harmonic ones, and we trust force constants of the lattice at rest only up to 30%. The fitted force constants give no imaginary phonon.", "Its phonons' widths are on average 10.4% of their frequencies, where we trust this perturbation theory only up to 8%. The solution itself came to 1.27 W/(m K), as a mean over directions. That and the figures below may be far off, and count as no values. In our tests, crystals that were too anharmonic mostly came out at 0.4 to 0.9 times their measured conductivities, but CuI at 4 times. The force constants were fitted to the forces in 86 randomly displaced supercells, with Born charges found by perturbation theory with r²SCAN.", "By direction, the solution came to 1.11 W/(m K) along a, 1.35 along b and 1.34 along c.", "The heat capacity is 1.68 MJ/(m³ K). In displacements as large as classical thermal motion's, the cubic forces are 31% of the harmonic ones. The strongest bonds set that figure, which says little of a loosely held atom. Over all the modes, most of which carry little heat, the phonons' widths are on average 10.4% of their frequencies. Four-phonon collisions make 17% of the scattering of those that carry the heat.", "Half of the heat is carried by phonons below 27 cm⁻¹, and nine tenths below 51, in a spectrum that reaches 201. Half is carried by free paths of over 49 nm, in modes that hold 0.30% of the heat capacity. Half is carried by phonons that are faster than 2.0 km/s, and half by those that live longer than 18 ps. These medians follow whichever modes still carry the heat, so more scattering can raise them.", "By frequency, 27% of the heat is carried below 20 cm⁻¹, and from there, in steps of 10 cm⁻¹, the shares are 29, 20, 13, 4, 1 and 1%, with 4% above 80. By branch, counted from the lowest at each wavevector, the first 6 carry 35, 25, 27, 2, 1 and 1%, and the other 42 together 8%.", "These are the 8 modes with the largest shares of the heat on this mesh of 441 wavevectors, each with its number of equivalent wavevectors, its frequency, speed and lifetime, and their joint share: branch 3 at q = (0, 1/7, 0), ×2, 25 cm⁻¹, 4.0 km/s, 44 ps, 6.0%; branch 1 at q = (0, 1/7, 1/7), ×4, 19 cm⁻¹, 2.2 km/s, 64 ps, 4.2%; branch 3 at q = (0, 0, 1/7), ×2, 23 cm⁻¹, 3.8 km/s, 35 ps, 4.1%; branch 3 at q = (0, 1/7, 1/7), ×4, 32 cm⁻¹, 3.5 km/s, 21 ps, 3.6%; branch 1 at q = (0, 1/7, 0), ×2, 11 cm⁻¹, 1.7 km/s, 140 ps, 3.5%; branch 1 at q = (0, 0, 1/7), ×2, 11 cm⁻¹, 1.9 km/s, 130 ps, 3.5%; branch 2 at q = (1/9, 1/7, 1/7), ×8, 24 cm⁻¹, 2.0 km/s, 30 ps, 3.0%; branch 2 at q = (0, 0, 1/7), ×2, 15 cm⁻¹, 2.4 km/s, 62 ps, 2.9%. The modes nearest Γ also stand for the longer waves that the mesh misses, so their shares, and those of the lowest frequencies, depend on the mesh. The four-phonon rates are sampled at random, so the lifetime and share of a mode that is scattered mostly that way can be far off.", "It would be 18% higher without four-phonon scattering, the same with one isotope of each element, and the same by relaxation times, which treat every collision as resisting the flow. Tunnelling between modes gives 14% of it, or 0.18 W/(m K), which is left out of the shares of the heat above. Our own correction for the longest sound waves, which phono3py's mesh samples poorly, gives 18% of the conductivity. In grains of 100 nm, whose walls scatter every phonon, it is 0.86 W/(m K), or 68% as much. Of the heat in those grains, tunnelling aside, half is carried below 33 cm⁻¹ and nine tenths below 61, and the lowest three branches carry 81%. With the bulk crystal's tunnelling, the conductivity within such a grain is 0.83 W/(m K) along a, 0.87 along b and 0.88 along c. Tunnelling isn't calculated again for the mean values without four-phonon scattering, with one isotope of each element and in grains, but is held at 0.18 W/(m K).", "By the fitted force constants, the lowest optical mode at Γ is 42 cm⁻¹, moving the atoms mostly along c, with 62% of its kinetic energy on Sb and 38% on Zn; and the lowest mode of the waves that double the cell, at q = (0, 1/2, 0), is 32 cm⁻¹, moving the atoms mostly along c, with 65% of its kinetic energy on Sb and 35% on Zn. Under 40 cm⁻¹ the fit can be off by tens of cm⁻¹, and can hide a weak instability.", "At 600 K its phonons are strongly damped. Heat then also shifts their frequencies, which is left out, and can change the value by a third or more.", "A separate calculation of its harmonic spectrum, by frozen waves, found no imaginary mode at its own wavevectors.", "The remaining notes are on the crystal's structure and ground state.", "In r²SCAN, a gap as narrow as this crystal's is often half the real one, or less."]}, "run_times": {"this_property": ["Drawing of randomly displaced supercells: 2 s on 4 vCPUs (AMD EPYC).", "r²SCAN single point, 90 runs: from 11 s (48 atoms, 6 k-points) to 85 s (48 atoms, 2×2×2 k-mesh) on 16 vCPUs (AMD EPYC), summing to 38 min.", "r²SCAN DFPT permittivity and Born charges with their ground state (16 atoms, 96 k-points, 8×8×8 k-mesh for the density and further k-points of its own for the field's response): 5.6 min on 16 vCPUs (AMD EPYC).", "phono3py and FourPhonon, phonon Boltzmann transport with three-phonon scattering and randomly sampled four-phonon processes, after a fit of force constants to given forces (16 atoms, 441 three-phonon q-points): 2.6 min on 16 vCPUs (Intel Xeon).", "Together these used 12 vCPU-hours."]}}